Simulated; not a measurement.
{"formula": "ZnCoF5", "space_group": "C2/c", "property": "infrared spectrum", "method": {"name": "r²SCAN+U (U = 2.3 eV on Co), from the harmonic vibrations at Γ and the Born charges, with those charges from Berry phases, and with the electronic permittivity in HSE06", "program": "dft", "known_error": "In our tests of r²SCAN on 200 measured infrared and Raman lines of 41 crystals, half of the frequencies were within 1.6% and nine in ten within 7%, soft ones worst, but no intensity was compared with a measurement; none of those tests was on a magnet."}, "notes": ["In our tests HSE06's electronic permittivity was 5% below the measured one in MnO, and 7 to 25% below PBEsol+U's in four oxides.", "By symmetry, the optical modes are 8Ag + 10Bg, seen in Raman spectra alone; and 10Au + 11Bu, seen in infrared spectra alone.", "Only a few kinds of bond are examined in naming a mode's motion, so it may also stretch others.", "The lines are at their harmonic, transverse frequencies. Stability away from Γ wasn't calculated. Intensities are areas, averaged over directions and for a mole of the formula as it's written. A relative one has the largest as 100, and is null where symmetry forbids the line. Brackets give the direction of the field that is absorbed. Only the main shares of the kinetic energy are given.", "The remaining notes are on the crystal's structure and ground state.", "In our tests on five chlorides and bromides, the gap in r²SCAN with a U was up to 1.5 eV too narrow. We have tested no fluoride, whose gap may be several eV too narrow.", "r²SCAN+U can choose the wrong magnetic order, or give one to a crystal that really has none."], "structure": {"cell": {"a": 8.427, "b": 6.114, "c": 7.343, "beta": 116.22}, "sites": [["Zn", "4e", 0, 0.4689, 0.25], ["Co", "4a", 0, 0, 0], ["F", "4e", 0, 0.1224, 0.25], ["F", "8f", 0.0297, 0.3057, 0.9587], ["F", "8f", 0.2399, 0.0445, 0.6351]], "relaxed_in": "r²SCAN+U (U = 2.3 eV on Co)", "starting_structure": "a calculated one from the Materials Project"}, "values": {"infrared_active_lines": 21, "strongest_line_cm-1": 572, "its_intensity_km_per_mol": 694, "total_intensity_km_per_mol": 2280, "highest_polar_longitudinal_frequency_cm-1": 707, "lines": [{"frequency_cm-1": 47, "symmetry": "Bg", "relative_intensity": null, "raman_active": true, "kinetic_energy": "F 94%"}, {"frequency_cm-1": 50, "symmetry": "Bu (⊥ b)", "relative_intensity": 7, "raman_active": false, "kinetic_energy": "F 55%, Zn 27%, Co 17%"}, {"frequency_cm-1": 73, "symmetry": "Bg", "relative_intensity": null, "raman_active": true, "kinetic_energy": "F 99%"}, {"frequency_cm-1": 93, "symmetry": "Bg", "relative_intensity": null, "raman_active": true, "kinetic_energy": "Zn 54%, F 46%"}, {"frequency_cm-1": 102, "symmetry": "Ag", "relative_intensity": null, "raman_active": true, "kinetic_energy": "F 98%"}, {"frequency_cm-1": 122, "symmetry": "Au (∥ b)", "relative_intensity": 0, "raman_active": false, "kinetic_energy": "F 95%"}, {"frequency_cm-1": 127, "symmetry": "Bu (⊥ b)", "relative_intensity": 6, "raman_active": false, "kinetic_energy": "F 61%, Zn 29%"}, {"frequency_cm-1": 145, "symmetry": "Bu (⊥ b)", "relative_intensity": 3, "raman_active": false, "kinetic_energy": "F 96%"}, {"frequency_cm-1": 148, "symmetry": "Au (∥ b)", "relative_intensity": 16, "raman_active": false, "kinetic_energy": "F 72%, Zn 18%"}, {"frequency_cm-1": 158, "symmetry": "Ag", "relative_intensity": null, "raman_active": true, "kinetic_energy": "F 84%, Zn 16%"}, {"frequency_cm-1": 163, "symmetry": "Au (∥ b)", "relative_intensity": 11, "raman_active": false, "kinetic_energy": "F 83%, Zn 16%"}, {"frequency_cm-1": 166, "symmetry": "Ag", "relative_intensity": null, "raman_active": true, "kinetic_energy": "Zn 75%, F 25%"}, {"frequency_cm-1": 189, "symmetry": "Bu (⊥ b)", "relative_intensity": 10, "raman_active": false, "kinetic_energy": "Co 48%, F 43%"}, {"frequency_cm-1": 210, "symmetry": "Ag", "relative_intensity": null, "raman_active": true, "kinetic_energy": "F 100%"}, {"frequency_cm-1": 211, "symmetry": "Au (∥ b)", "relative_intensity": 2, "raman_active": false, "kinetic_energy": "F 53%, Co 41%"}, {"frequency_cm-1": 211, "symmetry": "Bg", "relative_intensity": null, "raman_active": true, "kinetic_energy": "Zn 85%"}, {"frequency_cm-1": 212, "symmetry": "Bu (⊥ b)", "relative_intensity": 30, "raman_active": false, "kinetic_energy": "F 54%, Zn 35%"}, {"frequency_cm-1": 230, "symmetry": "Bu (⊥ b)", "relative_intensity": 6, "raman_active": false, "kinetic_energy": "F 95%"}, {"frequency_cm-1": 244, "symmetry": "Bg", "relative_intensity": null, "raman_active": true, "kinetic_energy": "F 86%"}, {"frequency_cm-1": 245, "symmetry": "Ag", "relative_intensity": null, "raman_active": true, "kinetic_energy": "F 96%"}, {"frequency_cm-1": 253, "symmetry": "Au (∥ b)", "relative_intensity": 0, "raman_active": false, "kinetic_energy": "F 67%, Co 30%"}, {"frequency_cm-1": 266, "symmetry": "Bg", "relative_intensity": null, "raman_active": true, "kinetic_energy": "F 70%, Zn 30%"}, {"frequency_cm-1": 279, "symmetry": "Au (∥ b)", "relative_intensity": 0, "raman_active": false, "kinetic_energy": "Co 57%, F 26%, Zn 17%"}, {"frequency_cm-1": 281, "symmetry": "Bg", "relative_intensity": null, "raman_active": true, "kinetic_energy": "F 94%"}, {"frequency_cm-1": 290, "symmetry": "Bu (⊥ b)", "relative_intensity": 19, "raman_active": false, "kinetic_energy": "Co 56%, F 41%"}, {"frequency_cm-1": 309, "symmetry": "Au (∥ b)", "relative_intensity": 4, "raman_active": false, "kinetic_energy": "F 67%, Co 30%"}, {"frequency_cm-1": 320, "symmetry": "Ag", "relative_intensity": null, "raman_active": true, "kinetic_energy": "F 99%"}, {"frequency_cm-1": 321, "symmetry": "Bu (⊥ b)", "relative_intensity": 0, "raman_active": false, "kinetic_energy": "Co 46%, Zn 31%, F 22%"}, {"frequency_cm-1": 389, "symmetry": "Au (∥ b)", "relative_intensity": 13, "raman_active": false, "kinetic_energy": "Co 55%, F 39%", "motion": "stretches Co–F"}, {"frequency_cm-1": 443, "symmetry": "Ag", "relative_intensity": null, "raman_active": true, "kinetic_energy": "F 98%", "motion": "stretches Co–F"}, {"frequency_cm-1": 445, "symmetry": "Bg", "relative_intensity": null, "raman_active": true, "kinetic_energy": "F 100%", "motion": "stretches Co–F"}, {"frequency_cm-1": 445, "symmetry": "Bu (⊥ b)", "relative_intensity": 41, "raman_active": false, "kinetic_energy": "F 80%, Co 20%", "motion": "stretches Co–F"}, {"frequency_cm-1": 464, "symmetry": "Bg", "relative_intensity": null, "raman_active": true, "kinetic_energy": "F 98%", "motion": "stretches Co–F"}, {"frequency_cm-1": 475, "symmetry": "Au (∥ b)", "relative_intensity": 45, "raman_active": false, "kinetic_energy": "F 76%, Co 23%", "motion": "stretches Co–F"}, {"frequency_cm-1": 498, "symmetry": "Bu (⊥ b)", "relative_intensity": 5, "raman_active": false, "kinetic_energy": "F 89%", "motion": "stretches Co–F"}, {"frequency_cm-1": 572, "symmetry": "Bu (⊥ b)", "relative_intensity": 100, "raman_active": false, "kinetic_energy": "F 77%, Co 22%", "motion": "stretches Co–F"}, {"frequency_cm-1": 595, "symmetry": "Ag", "relative_intensity": null, "raman_active": true, "kinetic_energy": "F 100%", "motion": "stretches Co–F"}, {"frequency_cm-1": 602, "symmetry": "Au (∥ b)", "relative_intensity": 10, "raman_active": false, "kinetic_energy": "F 79%, Co 21%", "motion": "stretches Co–F"}, {"frequency_cm-1": 608, "symmetry": "Bg", "relative_intensity": null, "raman_active": true, "kinetic_energy": "F 97%", "motion": "stretches Co–F"}]}, "ground_state": {"method": "r²SCAN+U", "program": "dft", "energy_above_hull_meV_per_atom": 33, "magnetic_order": "antiferromagnetic"}, "notes_on_the_results": {"notes": ["The Born charges, as means over directions and each element's atoms, are 2.59 for Zn, 3.37 for Co and −1.19 for F. A line's dipole needn't follow from the mean Born charges, since their principal values run from −2.32 to −0.58 for F."]}, "run_times": {"this_property": ["r²SCAN+U finite-difference Γ-point phonons with their ground state (28 atoms, 48 k-points, spin-polarised): 12 min on 16 vCPUs (AMD EPYC).", "r²SCAN+U single point with Berry-phase polarisation, 22 runs (28 atoms, 80 k-points, spin-polarised): 17 to 77 s each on 16 vCPUs (AMD EPYC), summing to 20 min.", "HSE06 single point (28 atoms, 16 k-points, spin-polarised): 6.1 min on 16 vCPUs (Intel Xeon).", "HSE06 DFPT permittivity and Born charges with their ground state (28 atoms, 16 k-points, further k-points of its own for the field's response, spin-polarised): 5.8 min on 32 vCPUs (AMD EPYC).", "Together these used 13 vCPU-hours."]}}